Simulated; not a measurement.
{"layers_of": "NH3", "formula": "H3N", "series": "Only the coverage changes.", "face": "HfSi(210)", "about": "Part of a network of reactions for the thermal atomic layer deposition of HfSi on itself. The slab was cut from the crystal at rev-vdW-DF2's lattice (a = 6.878, b = 3.778, c = 5.234 Å), and is 6.0 Å thick, with its lowest 42% of atoms held and Si outermost. In rev-vdW-DF2 it had the lowest surface energy of 39 endings of 9 low-index faces that aren't polar, each in its smallest cell, at chemical potentials midway between those of the film's equilibria with its two neighbouring solids. In rev-vdW-DF2's tests of this slab with Cl, CO and an adatom, a finer k-mesh than the energies' moved an energy of adsorption by up to 0.004 eV (0.2%), a wider cell (where the site was the same) by 0.009 eV (0.5%), and more held layers by 0.07 eV (4.1%), where the percentages are of those energies' mean size.", "method": "Plane-wave PAW DFT in our DFT code. rev-vdW-DF2 made the structures and vibrations, from starts that learned potentials proposed, and r²SCAN+rVV10, optB88-vdW and RPBE are single points on those structures. optB88-vdW is close kin to rev-vdW-DF2, so their agreement shows little. RPBE has no dispersion, so it binds large fragments too weakly, to the slab and to each other. A star marks what is adsorbed. Energies are electronic, with no zero-point energy unless they say so. PET-MAD ran with D3 dispersion. The slab is Hf24Si24, with its lowest 20 atoms held, in a cell of 1.07 nm² by 22.5 Å, with a dipole correction. Its k-mesh is 2×2 shifted for structures and 3×3 for energies, which are extrapolated from a Gaussian smearing of 0.2 eV. Each energy had a search for lower electronic states. rev-vdW-DF2's also tested for a magnet, and the other methods have spin only where it found one. Each layer is the lowest that was found with every copy whole and touching the slab, and with no atom of the slab over about 1.8 Å from its site. It has to repeat with the cell, so an order that doesn't fit is missed. Copies may not come within bonding distance, of about 1.25 single bonds, except by metal, Si or B atoms, or as bare P. Nothing here tests a layer against breaking up, or against a compound of the film.", "known_errors": ["Against 9 binding energies of H, O and small molecules on Ru, Rh and Ir, derived from measurements, the mean absolute error was 0.33 eV (29% of the mean size) in rev-vdW-DF2, 0.49 (43%) in r²SCAN+rVV10, 0.33 (29%) in optB88-vdW and 0.29 (25%) in RPBE. In rev-vdW-DF2, all of them were too strong. RPBE's error is mostly that of NH₃ and two alkanes, which it binds too weakly or not at all. In rev-vdW-DF2, 7 differences between them of over 0.2 eV (0.61 on average) were 25% off, and 100% had the right sign. So rev-vdW-DF2 missed our pass mark (0.2 eV and 25%, with differences under 50% off and 85% right in sign). Trends between faces are barely tested. No measured case had a halogen, a precursor or a large ligand, or was on Mo or a compound.", "Against the 7 densest layers seen in vacuum on Ru and Rh, the mean absolute error was 0.10 of a layer (17% of the mean size) in rev-vdW-DF2, 0.14 (23%) in r²SCAN+rVV10, 0.10 (17%) in optB88-vdW and 0.08 (14%) in RPBE. Ours end where one more molecule binds by under 30 kT, partly at assumed temperatures, and Cl's and Br's were 56% and 31% too dense in rev-vdW-DF2, though slow sticking may limit the measured ones. Against 2 measured falls of binding with coverage on Ru, the mean absolute error was 0.18 eV (41% of the mean size) in rev-vdW-DF2, 0.15 (34%) in r²SCAN+rVV10, 0.18 (40%) in optB88-vdW and 0.07 (16%) in RPBE. So rev-vdW-DF2 met our pass mark (20% in the layers, and 0.2 eV and 50% in the falls). No measured case was of a large ligand, or on Mo or a compound.", "For 42 random fragments and faces, a search twice as long from another seed differed by 0.010 eV a copy on average over 216 counts (4% of their mean change with coverage), and 0.24 at worst, where no atom of the slab had moved by over 0.8 Å. Where one had, it was 0.037 eV a copy on average over 69 counts (11% of their mean change with coverage), and 0.23 at worst.", "In 54 random cases with no spin in the narrower cells, VASP's r²SCAN+rVV10 gave the changes in a copy's mean energy with coverage within 0.011 eV of this program's on average (2.4% of their mean size), and 0.05 eV at worst."], "search": "At each count the learned potential PET-MAD began 64 to 96 relaxations, of ordered and random arrangements and of changes to the lowest. Another learned potential also ranked the lowest, with short anneals. DFT relaxed up to 4 of each count, and a lower one may exist.", "reaction": "NH3(g) → NH3*", "how_to_read": "A further copy's energy is the mean for those added since the row before. Structures have z from the clean slab's highest atom, and leave out H. Distances between copies leave out H. Only the last listed copy vibrates, with everything else still, and it needn't be a typical one.", "clean_face_in_rev-vdW-DF2": {"sides_Å": [[11.48, 0.0], [-4.77, 9.32]], "repeats_of_its_smallest_cell": 2, "work_function_eV": 4.4, "highest_atoms_Å": "Si 4.94 3.32 -0.71; Si 2.56 7.98 -0.71; Si -0.15 2.08 -0.71; Si -2.54 6.73 -0.71; Hf 2.24 3.33 -0.88; Hf -0.15 7.99 -0.88; Hf 7.37 4.53 -0.87; Hf 4.98 9.19 -0.87; Hf 4.35 5.90 -0.44; Hf 6.74 1.24 -0.44; Hf -0.80 4.75 -0.43; Hf 1.59 0.09 -0.43; Si 1.60 5.85 -0.01; Si 3.99 1.19 -0.01; Si 6.65 7.20 0.00; Si 9.04 2.55 0.00"}, "layers": [{"copies": 1, "per_nm²": 0.9, "each_further_copy_eV": {"rev-vdW-DF2": -1.31, "r²SCAN+rVV10": -1.43, "optB88-vdW": -1.32, "RPBE": -0.89, "range": "0.54 eV, 44% of their mean size (0.12 eV without RPBE)", "signs": "agree"}, "in_rev-vdW-DF2": {"copies_by_their_bonds": {"N to 1 Hf": 1}, "bonds_to_the_slab_Å": {"N–Hf": "2.36"}, "mean_bader_charge_e": 0.05, "work_function_eV": 3.6, "largest_move_of_a_slab_atom_Å": 0.12, "the_last_copy's_wavenumbers_cm-1": "66 93 128 314 518 544 1157 1582 1586 3331 3445 3452", "structure_Å": "N 6.70 1.08 2.04"}}, {"copies": 2, "per_nm²": 1.9, "each_further_copy_eV": {"rev-vdW-DF2": -1.18, "r²SCAN+rVV10": -1.29, "optB88-vdW": -1.19, "RPBE": -0.76, "range": "0.53 eV, 48% of their mean size (0.11 eV without RPBE)", "signs": "agree"}, "mean_of_all_copies_eV": {"rev-vdW-DF2": -1.25, "r²SCAN+rVV10": -1.36, "optB88-vdW": -1.26, "RPBE": -0.83}, "in_rev-vdW-DF2": {"copies_by_their_bonds": {"N to 1 Hf": 2}, "bonds_to_the_slab_Å": {"N–Hf": "2.37"}, "to_the_nearest_other_copy_Å": "5.41", "mean_bader_charge_e": 0.02, "work_function_eV": 2.95, "largest_move_of_a_slab_atom_Å": 0.11, "the_last_copy's_wavenumbers_cm-1": "62 81 125 311 511 532 1127 1576 1581 3333 3448 3455", "structure_Å": "N 6.69 1.04 2.03; N -0.95 4.84 2.03"}}, {"copies": 3, "per_nm²": 2.8, "each_further_copy_eV": {"rev-vdW-DF2": -1.06, "r²SCAN+rVV10": -1.14, "optB88-vdW": -1.07, "RPBE": -0.63, "range": "0.51 eV, 52% of their mean size (0.08 eV without RPBE)", "signs": "agree"}, "mean_of_all_copies_eV": {"rev-vdW-DF2": -1.18, "r²SCAN+rVV10": -1.29, "optB88-vdW": -1.19, "RPBE": -0.76}, "in_rev-vdW-DF2": {"copies_by_their_bonds": {"N to 1 Hf": 3}, "bonds_to_the_slab_Å": {"N–Hf": "2.37 to 2.38"}, "to_the_nearest_other_copy_Å": "5.20 to 5.41", "mean_bader_charge_e": 0.0, "work_function_eV": 2.47, "largest_move_of_a_slab_atom_Å": 0.1, "the_last_copy's_wavenumbers_cm-1": "72 88 123 305 491 528 1098 1569 1577 3321 3443 3453", "structure_Å": "N 4.34 5.68 2.03; N -1.01 4.87 2.02; N 6.70 0.97 2.02"}}, {"copies": 4, "per_nm²": 3.7, "each_further_copy_eV": {"rev-vdW-DF2": -0.99, "r²SCAN+rVV10": -1.06, "optB88-vdW": -1.0, "RPBE": -0.55, "range": "0.51 eV, 57% of their mean size (0.07 eV without RPBE)", "signs": "agree"}, "mean_of_all_copies_eV": {"rev-vdW-DF2": -1.14, "r²SCAN+rVV10": -1.23, "optB88-vdW": -1.14, "RPBE": -0.71}, "in_rev-vdW-DF2": {"copies_by_their_bonds": {"N to 1 Hf": 4}, "bonds_to_the_slab_Å": {"N–Hf": "2.38"}, "to_the_nearest_other_copy_Å": "5.23", "mean_bader_charge_e": -0.02, "work_function_eV": 2.16, "largest_move_of_a_slab_atom_Å": 0.09, "the_last_copy's_wavenumbers_cm-1": "73 87 122 303 485 523 1077 1561 1576 3312 3436 3448", "structure_Å": "N 6.72 0.98 2.01; N 4.34 5.64 2.02; N 1.34 0.26 2.02; N -1.05 4.92 2.02"}}, {"copies": 5, "per_nm²": 4.7, "each_further_copy_eV": {"rev-vdW-DF2": -0.38, "r²SCAN+rVV10": -0.38, "optB88-vdW": -0.4, "RPBE": 0.21, "range": "0.61 eV, 178% of their mean size (0.02 eV without RPBE)", "signs": "differ, but only by RPBE's"}, "mean_of_all_copies_eV": {"rev-vdW-DF2": -0.98, "r²SCAN+rVV10": -1.06, "optB88-vdW": -1.0, "RPBE": -0.52}, "in_rev-vdW-DF2": {"copies_by_their_bonds": {"N to 1 Hf": 5}, "bonds_to_the_slab_Å": {"N–Hf": "2.38 to 2.47"}, "to_the_nearest_other_copy_Å": "3.41 to 4.97", "mean_bader_charge_e": -0.05, "work_function_eV": 2.1, "largest_move_of_a_slab_atom_Å": 0.11, "the_last_copy's_wavenumbers_cm-1": "61 118 144 291 456 492 1059 1566 1575 3296 3415 3440", "structure_Å": "N 1.31 0.33 2.01; N 6.73 0.83 2.00; N 4.18 5.95 2.02; N 7.23 4.46 1.70; N -0.82 4.82 2.04"}}, {"copies": 6, "per_nm²": 5.6, "each_further_copy_eV": {"rev-vdW-DF2": -0.36, "r²SCAN+rVV10": -0.36, "optB88-vdW": -0.38, "RPBE": 0.24, "range": "0.62 eV, 185% of their mean size (0.02 eV without RPBE)", "signs": "differ, but only by RPBE's"}, "mean_of_all_copies_eV": {"rev-vdW-DF2": -0.88, "r²SCAN+rVV10": -0.94, "optB88-vdW": -0.89, "RPBE": -0.4}, "in_rev-vdW-DF2": {"copies_by_their_bonds": {"N to 1 Hf": 6}, "bonds_to_the_slab_Å": {"N–Hf": "2.40 to 2.48"}, "to_the_nearest_other_copy_Å": "3.36 to 3.69", "mean_bader_charge_e": -0.07, "work_function_eV": 2.1, "largest_move_of_a_slab_atom_Å": 0.11, "the_last_copy's_wavenumbers_cm-1": "130 192 257 263 440 490 992 1553 1577 3245 3370 3419", "structure_Å": "N 6.85 0.95 2.01; N -0.35 7.89 1.70; N -0.67 4.50 2.03; N 1.22 0.39 2.00; N 4.21 5.84 2.02; N 7.27 4.48 1.69"}}, {"copies": 7, "per_nm²": 6.5, "each_further_copy_eV": {"rev-vdW-DF2": -0.28, "r²SCAN+rVV10": -0.28, "optB88-vdW": -0.3, "RPBE": 0.37, "range": "0.67 eV, 218% of their mean size (0.02 eV without RPBE)", "signs": "differ, but only by RPBE's"}, "mean_of_all_copies_eV": {"rev-vdW-DF2": -0.79, "r²SCAN+rVV10": -0.85, "optB88-vdW": -0.81, "RPBE": -0.29}, "in_rev-vdW-DF2": {"copies_by_their_bonds": {"N to 1 Hf": 7}, "bonds_to_the_slab_Å": {"N–Hf": "2.41 to 2.49"}, "to_the_nearest_other_copy_Å": "3.32 to 3.37", "mean_bader_charge_e": -0.09, "work_function_eV": 2.12, "largest_move_of_a_slab_atom_Å": 0.1, "the_last_copy's_wavenumbers_cm-1": "101 150 167 268 451 472 1066 1559 1570 3246 3361 3400", "structure_Å": "N -0.90 4.67 2.03; N 6.89 0.89 2.01; N 2.20 3.30 1.68; N 1.26 0.12 2.02; N -0.33 7.92 1.68; N 7.16 4.44 1.69; N 4.25 6.11 2.04"}}, {"copies": 8, "per_nm²": 7.5, "each_further_copy_eV": {"rev-vdW-DF2": -0.22, "r²SCAN+rVV10": -0.23, "optB88-vdW": -0.24, "RPBE": 0.49, "range": "0.73 eV, 247% of their mean size (0.02 eV without RPBE)", "signs": "differ, but only by RPBE's"}, "mean_of_all_copies_eV": {"rev-vdW-DF2": -0.72, "r²SCAN+rVV10": -0.77, "optB88-vdW": -0.74, "RPBE": -0.19}, "in_rev-vdW-DF2": {"copies_by_their_bonds": {"N to 1 Hf": 8}, "bonds_to_the_slab_Å": {"N–Hf": "2.43 to 2.48"}, "to_the_nearest_other_copy_Å": "3.28", "mean_bader_charge_e": -0.1, "work_function_eV": 2.17, "largest_move_of_a_slab_atom_Å": 0.08, "the_last_copy's_wavenumbers_cm-1": "125 158 245 264 406 463 1069 1558 1588 3237 3349 3388", "structure_Å": "N 2.11 3.25 1.66; N 7.23 4.48 1.67; N 1.48 0.05 2.03; N 4.26 5.84 2.03; N 6.65 1.18 2.03; N 4.84 9.14 1.67; N -0.27 7.91 1.66; N -0.90 4.71 2.03"}}], "denser_layers": "With 9 copies PET-MAD's relaxations left no such layer: a copy rose out of contact with the slab (32 starts). DFT didn't try that count. So the last row is where the search ended, and a real layer may saturate before or after it.", "whether_the_methods_agree_on_further_copies": {"margin_eV": 0.05, "on_each_member's_sign": {"agree": 4, "disagree": 4}, "on_each_pair's_order": {"agree": 26, "disagree": 0, "too_close_to_tell": 2}}, "at_equilibrium": {"about": "Which of these counts, or none, has the lowest free energy under 10 Pa of NH3 as an ideal gas. Every copy is given the last one's harmonic vibrations, or the nearest row's where that copy isn't bound as most are, with modes under 50 cm⁻¹ raised to that. The entropy of their arrangement is left out, so it's rough, and it says nothing of how fast the layer forms, or of whether it reacts instead.", "°C": [200, 300, 400], "copies": {"rev-vdW-DF2": [2, 0, 0], "r²SCAN+rVV10": [3, 1, 0], "optB88-vdW": [2, 0, 0], "RPBE": [0, 0, 0]}, "the_next_lowest_in_rev-vdW-DF2": ["3, at +0.06 eV a cell", "1, at +0.02 eV a cell", "1, at +0.24 eV a cell"]}, "run_times": ["a search for a fragment's layers with the learned potential PET-MAD (88 atoms): 2,179 s on 16 vCPUs (Intel Xeon).", "anneals by molecular dynamics, and relaxations with a learned potential, and not DFT, 8 runs (52 to 80 atoms): 52 to 119 s each on one shared H100.", "relaxations with a learned potential, and not DFT, 8 runs (52 to 80 atoms): 1 s each on one shared H100.", "rev-vdW-DF2 relaxation of a slab in our DFT code, 21 runs (48 to 80 atoms): 69 to 488 s each on 16 vCPUs (AMD EPYC, Intel Xeon).", "rev-vdW-DF2 single point on a slab in our DFT code, with a search for lower electronic states, 10 runs (48 to 80 atoms): 25 to 706 s each on 16 vCPUs (AMD EPYC, Intel Xeon).", "r²SCAN+rVV10 single point on a slab in our DFT code, with a search for lower electronic states, 9 runs (48 to 80 atoms): 84 to 148 s each on 16 vCPUs (AMD EPYC, Intel Xeon).", "optB88-vdW single point on a slab in our DFT code, with a search for lower electronic states, 9 runs (48 to 80 atoms): 42 to 256 s each on 16 vCPUs (AMD EPYC, Intel Xeon).", "RPBE single point on a slab in our DFT code, with a search for lower electronic states, 9 runs (48 to 80 atoms): 24 to 76 s each on 16 vCPUs (AMD EPYC, Intel Xeon).", "rev-vdW-DF2 force constants of an adsorbate by finite differences in our DFT code, 8 runs (52 to 80 atoms): 413 to 958 s each on 16 vCPUs (AMD EPYC, Intel Xeon)."]}